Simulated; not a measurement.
{"formula": "SnGe3Te4", "space_group": "R3m", "property": "second-order optical susceptibility", "method": {"name": "r²SCAN perturbation theory to third order, for the electrons at low frequency with the ions held, on the structure from r²SCAN+rVV10", "program": "The DFT code, with our own scripts for the figures over directions", "known_error": "The error of these figures isn't known, since our tests against measurement counted no such run."}, "notes": ["The response has local fields but no excitons, and keeps r²SCAN's own gap, which is about 0.1 eV on its k-mesh, though a mesh can miss the band edges.", "Where a cation has a lone pair, as Pb, Bi and Sn can, r²SCAN can greatly overstate the polar distortion, as it did in PbTiO₃ and Sn₂P₂S₆.", "The values leave out spin–orbit coupling.", "The remaining notes are on the crystal's structure and ground state.", "The ground state's two gaps alone don't show whether spin–orbit coupling has inverted the bands."], "caution": "The crystal's structure or ground state is in some doubt; see the notes after the results.", "structure": {"cell": {"a": 8.494, "c": 11.069}, "sites": [["Sn", "3a", 0, 0, 0], ["Ge", "9b", 0.1666, 0.8334, 0.315], ["Te", "3a", 0, 0, 0.5189], ["Te", "9b", 0.1694, 0.8306, 0.8517]], "relaxed_in": "r²SCAN+rVV10", "starting_structure": "an ordered model of a disordered alloy, made by putting other elements into a structure from the Materials Project or the Crystallography Open Database and relaxing it with the learned potential PET-OMat"}, "values": {"powder_d_pm_per_V": null, "largest_d_with_pump_and_harmonic_polarised_alike_pm_per_V": null}, "ground_state": {"method": "r²SCAN+rVV10", "program": "dft", "energy_above_hull_meV_per_atom": 38, "magnetic_order": "none"}, "notes_on_the_results": {"notes": ["This run failed a check, so its figures are only in these notes, as calculated, and aren't given as values. In r²SCAN+rVV10 the gap is only 0.10 eV, which is too small for us to rely on a response of third order. In r²SCAN+rVV10 the least direct gap is only 0.10 eV, which is too small for us to rely on a response of third order.", "d = χ⁽²⁾/2 in pm/V, with x along a and z along c: d₃₁ = +1766, d₂₂ = −1240, d₃₃ = −717, and symmetry gives the rest.", "Kurtz and Perry's root mean square over orientations, as for a powder, is 1874 pm/V. With the pump and its harmonic polarised alike, d reaches 2720 pm/V, at θ = 63° from z and φ = 30° from x.", "The electrons' refractive index at low frequency is 6.137 for light polarised across c and 5.627 along it. Miller's ratio, the powder's d over the cube of the mean susceptibility of 34.7, is 0.045 pm/V. The run bounds its own numerical error at 20.3 pm/V in an entry of d.", "The remaining notes are on the crystal's structure and ground state.", "In r²SCAN+rVV10, a gap as narrow as this crystal's is often half the real one, or less."]}, "run_times": {"this_property": ["r²SCAN DFPT Raman tensors and χ⁽²⁾ with their ground state (8 atoms, 4×4×4 k-mesh, 13×13×13 k-mesh for the density and further k-points of its own for the field's response): 54 min on 16 vCPUs (AMD EPYC)."]}}